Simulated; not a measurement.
{"formula": "La3BiNSe", "space_group": "P2_1/m", "property": "Bader charges", "method": {"name": "r²SCAN+rVV10, with Bader's analysis of the density", "program": "our DFT code", "known_error": "In our tests on over 100 crystals, our DFT code's and VASP's mean charges of an element differed by 0.01 e in the median, and by about 0.3 e at most, in perchlorates, where our DFT code's match a calculation with all the electrons."}, "notes": ["Sites are numbered by element in the order of the structure's list, and are given only where an element's atoms differ by 0.05 e or more.", "A Bader charge is not an oxidation state: in a salt it's usually smaller, and in an alloy it also counts how the atoms share the space.", "Our own script averages the atoms' charges, and gives any maximum of the density on a bond between two like atoms of a non-metal or metalloid to those atoms.", "Electrons between the atoms, as in an electride, count as an atom's unless the density has a maximum there.", "The values leave out spin–orbit coupling."], "values": {"mean_charges_e": {"La": 1.61, "Bi": -1.71, "N": -1.68, "Se": -1.44}, "charges_of_unlike_sites_e": {"La1": 1.49, "La2": 1.73, "La3": 1.61}, "mean_basin_volumes_Å3": {"La": 26.9, "Bi": 52.6, "N": 17.1, "Se": 35.8}}, "structure": {"cell": {"a": 9.17, "b": 4.342, "c": 9.555, "beta": 101.76}, "sites": [["La", "2e", 0.0778, 0.25, 0.3277], ["La", "2e", 0.3382, 0.25, 0.9812], ["La", "2e", 0.6032, 0.25, 0.3406], ["Bi", "2e", 0.6788, 0.25, 0.7189], ["N", "2e", 0.5875, 0.25, 0.1036], ["Se", "2e", 0.1519, 0.25, 0.6494]], "relaxed_in": "r²SCAN+rVV10", "starting_structure": "a calculated one from the Alexandria database"}, "ground_state": {"method": "r²SCAN+rVV10", "program": "our DFT code", "energy_above_hull_meV_per_atom": 117, "magnetic_order": "none"}, "run_times": {"this_property": ["Our DFT code, r²SCAN+rVV10 single point with Bader charges (12 atoms, 252 k-points): 32 s on 16 vCPUs (Intel Xeon)."]}}